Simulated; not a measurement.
{"case": "Co in place of Ti at the interface of C54-TiSi₂(010) on Si(001)", "method": "The results below are calculated by density functional theory, and not measured. Each follows the name of its functional. The learned potential PET-MAD relaxed 224 starting structures. From its lowest, undistorted sites and displacements of the best, r²SCAN in our DFT code (PAW, 500 eV, Gaussian smearing of 0.1 eV) relaxed 24 to 0.02 eV/Å on a shifted 3×3 k-mesh, and gave the listed sites' values on 5×5. The slab has a dipole correction. Its two ends are held, at the distance that PET-MAD's relaxation or else the clean cell gave, unless r²SCAN's stress across it was over 0.3 GPa and so reset that. HSE06, also in our DFT code, ran on the whole cell at r²SCAN's structures. Its value is its difference from r²SCAN on 3×3, added to r²SCAN's. Taking that on 2×2 instead moves the energies and shifts that are given by up to 0.04 eV. For 4 of HSE06's sites our DFT code warned that a state with a gap or unpaired electrons might lie lower, which wasn't pursued. Band edges are the bulk crystal's in the same functional, placed in the cell by the potential at its atoms. For the lower density, only each region's lowest site, and any undistorted rival of a distorted one, were relaxed again by r²SCAN in a wider cell, with spin where they had it and values on 3×3. The meshes leave a change of under about 0.03 eV between the densities unresolved. A site has spin only where a moment is given. Nothing has spin–orbit coupling.", "check_against_measurements": "This method failed its check against measurements: r²SCAN missed 14 segregation and partition energies at silicides and germanides by 0.46 eV (root mean square), against 0.28 eV for guessing zero, though nearly all of those rest on one study each and about half weren't at equilibrium. Its shifts at the lowest site missed 22 measured changes in the effective barrier, mostly at unknown densities of dopant, by 0.26 eV, against 0.29 eV for guessing no change, and had the right sign for only 11 of the 15 that were 0.1 eV or more. No measurement tested the segregation energy from the semiconductor's interior, which site is lowest, the barriers themselves, or any value in HSE06 or at the lower density.", "numerical_checks": "In 24 cases at contacts, r²SCAN single points in VASP came within 0.08 eV of our DFT code's for one segregation energy each and any shift, and a finer k-mesh moved those by up to 0.04 eV. A longer search found no lower site for that energy but for a form of Se in Si that only a dense sheet can take. A slab thinner by a fifth moved four dopants' energies at one contact by up to 0.07 eV from the semiconductor's interior and 0.13 eV from the metal's.", "limits": "This is one ordered interface at 0 K, with one dopant atom in each cell. It has no steps, dislocations, vacancies, clusters or second phases, which can dominate a real sample, and nothing tests whether so much of the dopant would dissolve.", "interface": "Calculated figures here are r²SCAN's, unless another method is named. C54-TiSi₂ (space group Fddd, with a = 8.23, b = 4.78 and c = 8.52 Å before straining) is laid with its (010) face on Si(001), and its [1 0 0] direction along the semiconductor's [3 1 0]. The semiconductor has r²SCAN's own lattice, and the contact is strained to fit it, by +4.6% along that direction and +1.0% across it. That leaves it under a mean tension of 5.6 GPa, which a relaxed film lacks. That stress lowers a dopant's energy inside the contact by about 0.17 eV for each 5 Å³ that it adds, and does the opposite for one that shrinks the crystal. This orientation was picked because it fits a small cell, and needn't be the one in which a real film grows. The Si ends in a plane of 5 Si, with 1 bond between those atoms. The next plane has 1 Ti, and the one over it 4 Si and 2 Ti. The bonds from the semiconductor to the contact, up to 1.2 times the sum of the covalent radii, are 18 Si–Ti of 2.52 to 3.15 Å and 6 Si–Si of 2.41 to 2.45 Å. The slab has 29 Å of the semiconductor under 17 Å of the contact. The contact's far face is held on the strained crystal's sites, and is bare. The clean slab is calculated without spin, though r²SCAN would give that face moments of up to 0.5 μB an atom. Hydrogen closes every bond of the semiconductor's far face. The learned potential PET-MAD searched over where each crystal ends and how the two lie, with single atoms of Ti and Si added or removed, and r²SCAN relaxed 10 of its lowest structures. The lowest of those was taken. Short anneals with that potential then found no lower arrangement of the same atoms. The search may have missed a lower structure, and kept only abrupt ones, so any mixing or further reaction of the two crystals is left out. The structure wasn't compared with a measured one.", "definitions": "The segregation energy is that of the cell with Co on the lowest site found at the interface, less that with it on the lowest found in one side's interior, both in place of Ti. It is negative where the dopant prefers the interface, which reaches from about 3.4 Å under the boundary to 4.2 Å over it. The boundary is the height at which Si, below, meets C54-TiSi₂. The energies in sites count from that lowest site at the interface. Every cell is neutral and has one dopant, so in an interior too the dopants form a sheet. Its carriers can pass to the other side, 1 to 2 nm away, so that reference isn't a bulk crystal's at a set Fermi level. The shift is the doped cell's barrier for electrons less the clean cell's, from the electrostatic potential at the deep atoms of each side, so that it includes any band bending in the first 1 to 2 nm. The barrier for holes changes by as much the other way. A barrier lies between the Fermi level and a band edge of bulk Si, and is negative where the Fermi level is in that band. Co was also tried in place of Si or as an interstitial, with DFT only where the potential put that near the lowest. Sites that replace different atoms are compared at the chemical potentials that the crystals Si and TiSi₂ set.", "warnings": ["In r²SCAN the fit leaves C54-TiSi₂ under a mean tension of 5.6 GPa, which can move a misfitting dopant's energy there by tenths of an eV from a relaxed film's.", "Some of these results are doubtful; see the notes after them."], "dopant_density_in_1e14_per_cm2": 1.35, "segregation_energy_eV": {"from the interior of C54-TiSi₂": {"r2SCAN": -1.16, "HSE06": -1.38}}, "electron_barrier_shift_eV": {"r2SCAN": 0.11, "HSE06": 0.15}, "lowest_site_at_the_interface": {"relaxed_in": "r2SCAN", "place": "the first atomic layer of C54-TiSi₂", "sort": "in place of Ti", "height_over_the_boundary_A": 0.5, "neighbours": "7 Si at 2.19 to 2.85 Å and 1 Ti at 3.08 Å", "replaces_atom": 151, "moved_off_that_site_A": 0.6}, "barriers_eV": {"r2SCAN": {"clean": {"for electrons": 0.27, "for holes": 0.51}, "doped": {"for electrons": 0.38, "for holes": 0.4}}, "HSE06": {"clean": {"for electrons": 0.38, "for holes": 0.77}, "doped": {"for electrons": 0.53, "for holes": 0.62}}}, "at_a_lower_density_in_r2SCAN": {"dopant_density_in_1e14_per_cm2": 0.67, "segregation_energy_eV": {"from the interior of C54-TiSi₂": -1.27}, "electron_barrier_shift_eV": 0.04, "neighbours_at_the_interface": "8 Si at 2.20 to 2.88 Å and 1 Ti at 3.13 Å"}, "over_all_sorts_of_site_in_r2SCAN": {"lowest_sort": {"at the interface": "in place of Si", "inside C54-TiSi₂": "as an interstitial"}, "segregation_energy_eV": {"from the interior of C54-TiSi₂": -1.79}, "electron_barrier_shift_eV": 0.23}, "sites": [{"relaxed_in": "r2SCAN", "place": "the interior of Si", "sort": "as an interstitial", "height_over_the_boundary_A": -15.0, "neighbours": "10 Si at 2.38 to 2.71 Å", "counts_as_the_interface": false, "energy_eV": {"r2SCAN": null}, "raises_the_upper_ends_levels_against_the_lowers_by_eV": {"r2SCAN": -0.24}}, {"relaxed_in": "r2SCAN", "place": "the interior of Si", "sort": "as an interstitial", "height_over_the_boundary_A": -13.0, "neighbours": "6 Si at 2.29 to 2.30 Å", "counts_as_the_interface": false, "energy_eV": {"r2SCAN": null}, "raises_the_upper_ends_levels_against_the_lowers_by_eV": {"r2SCAN": -0.28}}, {"relaxed_in": "r2SCAN", "place": "the first atomic layer of C54-TiSi₂", "sort": "in place of Ti", "height_over_the_boundary_A": 0.5, "neighbours": "7 Si at 2.19 to 2.85 Å and 1 Ti at 3.08 Å", "replaces_atom": 151, "moved_off_that_site_A": 0.6, "counts_as_the_interface": true, "energy_eV": {"r2SCAN": 0.0, "HSE06": 0.0}, "electron_barrier_shift_eV": {"r2SCAN": 0.11, "HSE06": 0.15}}, {"relaxed_in": "r2SCAN", "place": "the first atomic layer of Si", "sort": "in place of Si", "height_over_the_boundary_A": 0.5, "neighbours": "6 Si at 2.26 to 2.36 Å and 2 Ti at 3.09 to 3.10 Å", "replaces_atom": 105, "counts_as_the_interface": true, "energy_eV": {"r2SCAN": -1.22, "HSE06": -1.08}, "electron_barrier_shift_eV": {"r2SCAN": 0.23, "HSE06": 0.27}}, {"relaxed_in": "r2SCAN", "place": "the second atomic layer of C54-TiSi₂", "sort": "in place of Ti", "height_over_the_boundary_A": 1.8, "neighbours": "6 Si at 2.23 to 2.49 Å and 2 Ti at 2.92 to 3.06 Å", "replaces_atom": 136, "moved_off_that_site_A": 0.7, "counts_as_the_interface": true, "energy_eV": {"r2SCAN": 0.09, "HSE06": 0.16}, "electron_barrier_shift_eV": {"r2SCAN": 0.05, "HSE06": 0.07}}, {"relaxed_in": "r2SCAN", "place": "the second atomic layer of C54-TiSi₂", "sort": "in place of Ti", "height_over_the_boundary_A": 1.8, "neighbours": "7 Si at 2.24 to 2.70 Å and 2 Ti at 3.00 to 3.22 Å", "replaces_atom": 121, "moved_off_that_site_A": 0.7, "largest_move_of_another_atom_A": 0.7, "counts_as_the_interface": true, "energy_eV": {"r2SCAN": 0.14}, "electron_barrier_shift_eV": {"r2SCAN": -0.01}}, {"relaxed_in": "r2SCAN", "place": "the third atomic layer of C54-TiSi₂", "sort": "in place of Ti", "height_over_the_boundary_A": 2.9, "neighbours": "8 Si at 2.36 to 2.53 Å and 4 Ti at 3.16 to 3.30 Å", "replaces_atom": 137, "moved_off_that_site_A": 0.5, "counts_as_the_interface": true, "energy_eV": {"r2SCAN": 0.7}, "electron_barrier_shift_eV": {"r2SCAN": -0.01}}, {"relaxed_in": "r2SCAN", "place": "the interior of C54-TiSi₂", "sort": "as an interstitial", "height_over_the_boundary_A": 6.0, "neighbours": "4 Si at 2.07 to 2.16 Å and 5 Ti at 2.61 to 2.91 Å", "counts_as_the_interface": false, "energy_eV": {"r2SCAN": 0.69}}, {"relaxed_in": "r2SCAN", "place": "the interior of C54-TiSi₂", "sort": "in place of Ti", "height_over_the_boundary_A": 8.3, "neighbours": "10 Si at 2.49 to 3.07 Å and 4 Ti at 3.26 to 3.31 Å", "replaces_atom": 155, "counts_as_the_interface": false, "energy_eV": {"r2SCAN": 1.16, "HSE06": 1.38}}, {"relaxed_in": "r2SCAN", "place": "the interior of C54-TiSi₂", "sort": "in place of Ti", "height_over_the_boundary_A": 9.5, "neighbours": "10 Si at 2.49 to 3.05 Å and 4 Ti at 3.27 to 3.29 Å", "replaces_atom": 183, "counts_as_the_interface": false, "energy_eV": {"r2SCAN": 1.17}}, {"relaxed_in": "r2SCAN", "place": "the interior of C54-TiSi₂", "sort": "as an interstitial", "height_over_the_boundary_A": 10.8, "neighbours": "4 Si at 2.07 to 2.17 Å and 5 Ti at 2.57 to 2.92 Å", "counts_as_the_interface": false, "energy_eV": {"r2SCAN": 0.58}}], "change_in_an_electrons_potential_energy": {"about": "In r²SCAN, with the dopant on that lowest site: the median over the other atoms in slices of 4 Å, against the deep atoms of Si.", "height_over_the_boundary_A": [-29, -26, -22, -18, -14, -10, -6, -2, 2, 6, 10, 14, 17], "eV": [0.0, 0.0, 0.0, 0.0, 0.0, 0.0, 0.01, 0.0, -0.11, -0.11, -0.11, -0.11, -0.11]}, "why_null": ["For an energy in sites: the dopant has a large moment, whose energy couldn't be told from that of the metal's turning magnetic."], "structures": {"about": "Cartesian positions in Å, both relaxed in r²SCAN. The doped one has the lowest site at the interface, and began from PET-MAD's relaxed structure. Atoms count from 1.", "cell": [[3.8496, 7.6993, 0.0], [-7.6993, 3.8496, 0.0], [0.0, 0.0, 59.586]], "boundary_z": 36.43, "held_atoms": [1, 2, 9, 10, 17, 18, 25, 26, 33, 34, 41, 42, 43, 44, 45, 46, 47, 48, 49, 50, 173, 174, 175, 176, 177, 178, 200, 201, 202, 203, 204, 205], "clean": ["Si -3.531 3.839 7.873", "Si -3.879 5.763 9.159", "Si -1.948 1.913 10.519", "Si -1.911 3.838 11.879", "Si -3.836 11.537 13.239", "Si 0.011 1.913 14.600", "Si -1.914 9.612 15.961", "Si -5.763 3.837 17.322", "Si -3.531 7.689 7.875", "Si -3.879 9.614 9.160", "Si -1.949 5.763 10.519", "Si -1.911 7.688 11.878", "Si 0.014 3.838 13.239", "Si 0.011 5.762 14.600", "Si -5.763 5.762 15.961", "Si -5.763 7.687 17.322", "Si -7.380 3.839 7.875", "Si -0.028 1.913 9.161", "Si -1.948 9.613 10.519", "Si -5.760 3.838 11.879", "Si 0.014 7.687 13.239", "Si 0.011 9.612 14.600", "Si 1.936 5.762 15.961", "Si 1.936 7.686 17.322", "Si 0.321 3.838 7.875", "Si -0.029 5.763 9.159", "Si -5.798 5.763 10.520", "Si -5.761 7.688 11.879", "Si -3.836 3.838 13.240", "Si -3.839 5.763 14.600", "Si -1.914 1.912 15.961", "Si -1.913 3.837 17.321", "Si 0.317 7.688 7.872", "Si -0.027 9.613 9.159", "Si 1.900 5.764 10.519", "Si 1.938 7.688 11.879", "Si -3.836 7.688 13.239", "Si -3.838 9.612 14.600", "Si -1.914 5.762 15.961", "Si -1.913 7.687 17.322", "H -2.058 3.840 7.670", "H -4.098 3.837 6.500", "H -4.095 7.688 6.501", "H -2.058 7.689 7.674", "H -5.907 3.838 7.671", "H 3.602 7.690 6.502", "H -0.246 3.837 6.502", "H 1.794 3.838 7.672", "H 1.790 7.686 7.668", "H -0.251 7.690 6.500", "Si 0.012 7.686 18.684", "Si 0.012 9.612 20.044", "Si 1.936 5.760 21.405", "Si 1.936 7.684 22.766", "Si -3.835 7.686 24.127", "Si -3.837 9.610 25.489", "Si -1.905 5.751 26.850", "Si -1.908 7.671 28.208", "Si 0.021 3.839 29.586", "Si -3.837 3.837 18.683", "Si -3.837 5.761 20.044", "Si -1.913 1.911 21.406", "Si -1.912 3.836 22.767", "Si -3.840 11.534 24.127", "Si 0.008 1.909 25.487", "Si -1.916 9.605 26.854", "Si -5.755 3.841 28.201", "Si 0.012 7.683 29.579", "Si -3.838 7.686 18.683", "Si -3.838 9.611 20.044", "Si -1.913 5.761 21.406", "Si -1.911 7.687 22.766", "Si 0.015 3.834 24.127", "Si 0.018 5.758 25.489", "Si -5.761 5.760 26.838", "Si -5.768 7.680 28.202", "Si -3.844 3.828 29.583", "Si -3.838 11.536 18.683", "Si 0.012 1.912 20.044", "Si -1.912 9.611 21.405", "Si -5.764 3.837 22.766", "Si 0.012 7.685 24.130", "Si 0.008 9.612 25.489", "Si 1.941 5.765 26.854", "Si 1.934 7.698 28.210", "Si -3.843 7.651 29.551", "Si 0.011 3.836 18.683", "Si 0.012 5.761 20.044", "Si -5.762 5.761 21.404", "Si -5.760 7.684 22.766", "Si -3.839 3.836 24.126", "Si -3.831 5.761 25.487", "Si -1.919 1.918 26.850", "Si -1.911 3.834 28.227", "Si -7.679 3.871 29.552", "Si 0.011 5.763 30.950", "Si -5.757 5.755 32.384", "Si -5.655 7.774 33.661", "Si -3.944 3.662 35.020", "Si -4.582 5.644 36.228", "Si 0.014 9.603 30.949", "Si 1.999 5.780 32.226", "Si 2.007 7.657 33.621", "Si -3.801 7.712 35.158", "Si -3.839 9.612 36.748", "Si -3.857 5.744 30.957", "Si -1.898 1.907 32.310", "Si -1.922 3.835 33.662", "Si 3.833 7.658 35.160", "Si 0.685 2.072 36.230", "Si -3.834 9.611 30.833", "Si -1.931 5.760 32.307", "Si -1.978 7.708 33.617", "Si 0.112 4.029 34.951", "Si -0.353 5.997 36.362", "Si 0.034 1.926 30.965", "Si -1.970 9.592 32.232", "Si -5.851 3.742 33.677", "Si 0.014 7.683 34.804", "Si 0.394 9.356 36.374", "Ti -2.752 6.849 37.665", "Ti -5.762 5.777 38.760", "Si 1.625 6.012 37.725", "Si -0.051 3.373 38.125", "Si -2.544 2.439 38.929", "Si -1.269 5.300 38.936", "Ti -4.808 2.893 40.024", "Ti -3.836 9.631 41.186", "Si -0.351 2.052 40.127", "Si 2.253 7.442 40.070", "Si -0.561 6.504 41.273", "Si 0.587 8.920 41.274", "Ti -2.869 6.760 42.425", "Si 1.619 6.043 42.448", "Si 0.325 3.584 42.434", "Ti -1.080 0.867 37.678", "Ti 0.019 7.718 38.804", "Si -3.754 4.366 38.090", "Si -1.603 9.394 37.723", "Si -4.512 8.205 38.916", "Si -3.165 11.054 38.918", "Ti 0.992 4.835 40.039", "Ti -1.911 3.861 41.201", "Si -2.228 7.977 40.060", "Si -3.476 5.657 40.122", "Si -6.337 4.548 41.267", "Si -5.185 7.016 41.266", "Ti -0.953 0.960 42.428", "Si -4.145 4.136 42.434", "Si -1.593 9.377 42.445", "Ti -1.884 3.823 36.472", "Ti -5.761 5.784 43.600", "Si -2.524 2.618 43.611", "Si -1.297 5.104 43.611", "Ti -4.798 2.901 44.789", "Ti -3.836 9.634 45.983", "Si -0.323 2.212 44.799", "Si 2.271 7.431 44.808", "Si -0.603 6.457 45.992", "Si 0.631 8.962 45.993", "Ti -2.872 6.744 47.177", "Ti -5.760 5.784 48.353", "Si 1.600 6.068 47.183", "Si 0.354 3.576 47.178", "Si -2.526 2.635 48.361", "Si -1.295 5.084 48.361", "Ti -4.799 2.898 49.555", "Ti -3.835 9.633 50.735", "Si -0.326 2.189 49.562", "Si 2.277 7.450 49.563", "Si -0.602 6.476 50.767", "Si 0.631 8.942 50.768", "Ti -2.873 6.745 51.897", "Ti -5.760 5.783 53.086", "Si 1.596 6.060 51.897", "Si 0.357 3.582 51.898", "Si -2.529 2.619 53.086", "Si -1.290 5.097 53.085", "Ti 0.013 7.712 43.602", "Si -4.449 8.388 43.618", "Si -3.224 10.879 43.618", "Ti 0.976 4.818 44.790", "Ti -1.911 3.860 45.987", "Si -2.244 7.988 44.808", "Si -3.498 5.507 44.798", "Si -6.380 4.536 45.990", "Si -5.141 7.033 45.989", "Ti -0.950 0.975 47.177", "Ti 0.014 7.709 48.352", "Si -4.176 4.143 47.178", "Si -1.573 9.350 47.183", "Si -4.449 8.405 48.363", "Si -3.222 10.862 48.363", "Ti 0.977 4.819 49.555", "Ti -1.911 3.859 50.736", "Si -2.249 7.967 49.563", "Si -3.495 5.529 49.562", "Si -6.375 4.555 50.769", "Si -5.145 7.012 50.770", "Ti -0.948 0.971 51.897", "Ti 0.014 7.708 53.086", "Si -4.179 4.135 51.897", "Si -1.568 9.356 51.898", "Si -4.454 8.393 53.086", "Si -3.215 10.872 53.085"], "doped": ["Si -3.531 3.839 7.990", "Si -3.879 5.763 9.276", "Si -1.950 1.904 10.635", "Si -1.917 3.826 11.993", "Si -3.843 11.518 13.352", "Si 0.000 1.891 14.712", "Si -1.926 9.583 16.071", "Si -5.779 3.806 17.431", "Si -3.531 7.689 7.992", "Si -3.879 9.614 9.277", "Si -1.950 5.753 10.634", "Si -1.917 7.676 11.992", "Si 0.006 3.819 13.352", "Si 0.000 5.741 14.712", "Si -5.776 5.733 16.071", "Si -5.779 7.656 17.431", "Si -7.380 3.839 7.991", "Si -0.028 1.913 9.277", "Si -1.950 9.603 10.634", "Si -5.767 3.826 11.993", "Si 0.006 7.668 13.352", "Si 0.000 9.590 14.712", "Si 1.923 5.733 16.071", "Si 1.920 7.655 17.431", "Si 0.321 3.838 7.992", "Si -0.029 5.763 9.275", "Si -5.800 5.753 10.635", "Si -5.767 7.676 11.993", "Si -3.843 3.819 13.352", "Si -3.850 5.741 14.711", "Si -1.926 1.883 16.071", "Si -1.930 3.806 17.430", "Si 0.317 7.688 7.989", "Si -0.027 9.613 9.276", "Si 1.898 5.754 10.634", "Si 1.932 7.676 11.993", "Si -3.843 7.668 13.352", "Si -3.850 9.590 14.712", "Si -1.926 5.733 16.071", "Si -1.929 7.656 17.431", "H -2.058 3.840 7.787", "H -4.098 3.837 6.617", "H -4.095 7.688 6.618", "H -2.058 7.689 7.791", "H -5.907 3.838 7.788", "H 3.602 7.690 6.619", "H -0.246 3.837 6.619", "H 1.794 3.838 7.788", "H 1.790 7.686 7.784", "H -0.251 7.690 6.617", "Si -0.006 7.648 18.792", "Si -0.010 9.571 20.151", "Si 1.913 5.712 21.511", "Si 1.908 7.634 22.870", "Si -3.864 7.627 24.230", "Si -3.870 9.549 25.590", "Si -1.938 5.684 26.950", "Si -1.947 7.602 28.307", "Si -0.015 3.754 29.678", "Si -3.855 3.798 18.791", "Si -3.859 5.720 20.150", "Si -1.935 1.863 21.511", "Si -1.939 3.785 22.871", "Si -3.869 11.477 24.230", "Si -0.026 1.851 25.591", "Si -1.951 9.537 26.952", "Si -5.798 3.767 28.302", "Si -0.027 7.606 29.675", "Si -3.856 7.648 18.791", "Si -3.860 9.570 20.151", "Si -1.936 5.713 21.511", "Si -1.939 7.636 22.871", "Si -0.014 3.777 24.230", "Si -0.014 5.698 25.591", "Si -5.796 5.691 26.940", "Si -5.801 7.608 28.301", "Si -3.890 3.760 29.683", "Si -3.856 11.497 18.791", "Si -0.010 1.871 20.150", "Si -1.936 9.563 21.511", "Si -5.792 3.787 22.870", "Si -0.016 7.627 24.232", "Si -0.026 9.552 25.590", "Si 1.909 5.697 26.955", "Si 1.896 7.629 28.309", "Si -3.879 7.574 29.654", "Si -0.006 3.798 18.790", "Si -0.010 5.720 20.151", "Si -5.786 5.713 21.509", "Si -5.788 7.633 22.870", "Si -3.868 3.778 24.228", "Si -3.865 5.699 25.589", "Si -1.956 1.853 26.952", "Si -1.952 3.767 28.329", "Si -7.722 3.789 29.656", "Si -0.032 5.677 31.034", "Si -5.809 5.695 32.517", "Si -5.809 7.719 33.831", "Si -3.877 3.576 35.142", "Si -4.551 5.575 36.206", "Si -0.025 9.528 31.038", "Si 1.937 5.677 32.329", "Si 1.957 7.565 33.691", "Si -3.846 7.641 35.181", "Si -3.853 9.522 36.797", "Si -3.915 5.670 31.068", "Si -1.933 1.826 32.392", "Si -1.954 3.735 33.778", "Si 3.801 7.506 35.204", "Si 0.818 1.864 36.260", "Si -3.885 9.528 30.940", "Si -1.972 5.648 32.385", "Si -2.030 7.615 33.654", "Si -0.064 3.804 35.204", "Si -0.398 5.962 36.479", "Si 0.004 1.843 31.065", "Si -2.007 9.529 32.316", "Si -5.833 3.659 33.789", "Si -0.056 7.588 34.854", "Si 0.415 9.278 36.392", "Ti -2.795 6.926 37.688", "Ti -5.732 5.797 38.777", "Si 1.614 6.016 37.769", "Si 0.020 3.383 38.012", "Si -2.467 2.512 38.945", "Si -1.264 5.314 38.932", "Ti -4.768 2.955 39.996", "Ti -3.826 9.669 41.190", "Si -0.314 2.138 40.125", "Si 2.260 7.477 40.074", "Si -0.542 6.546 41.274", "Si 0.603 8.964 41.268", "Ti -2.856 6.794 42.428", "Si 1.624 6.079 42.451", "Si 0.332 3.611 42.449", "Ti -1.087 0.879 37.690", "Ti 0.031 7.768 38.788", "Si -3.667 4.415 38.102", "Si -1.597 9.424 37.764", "Si -4.522 8.231 38.954", "Si -3.156 11.090 38.918", "Ti 0.973 4.838 40.038", "Ti -1.899 3.893 41.223", "Si -2.213 8.015 40.058", "Si -3.448 5.700 40.140", "Si -6.334 4.567 41.267", "Si -5.175 7.047 41.281", "Ti -0.943 0.992 42.427", "Si -4.137 4.165 42.441", "Si -1.582 9.404 42.443", "Co -1.733 4.129 36.940", "Ti -5.754 5.807 43.607", "Si -2.513 2.646 43.616", "Si -1.289 5.136 43.617", "Ti -4.790 2.928 44.787", "Ti -3.834 9.655 45.988", "Si -0.320 2.234 44.805", "Si 2.275 7.454 44.810", "Si -0.597 6.481 45.993", "Si 0.636 8.985 45.995", "Ti -2.867 6.764 47.177", "Ti -5.758 5.801 48.354", "Si 1.602 6.085 47.185", "Si 0.360 3.596 47.178", "Si -2.522 2.653 48.362", "Si -1.293 5.100 48.363", "Ti -4.795 2.909 49.556", "Ti -3.835 9.643 50.736", "Si -0.324 2.201 49.565", "Si 2.279 7.461 49.562", "Si -0.599 6.488 50.765", "Si 0.631 8.947 50.769", "Ti -2.873 6.745 51.897", "Ti -5.760 5.783 53.086", "Si 1.596 6.060 51.897", "Si 0.357 3.582 51.898", "Si -2.529 2.619 53.086", "Si -1.290 5.097 53.085", "Ti 0.021 7.745 43.602", "Si -4.441 8.417 43.618", "Si -3.219 10.906 43.621", "Ti 0.984 4.843 44.791", "Ti -1.907 3.882 45.991", "Si -2.236 8.013 44.810", "Si -3.490 5.534 44.801", "Si -6.376 4.557 45.991", "Si -5.135 7.053 45.991", "Ti -0.944 0.991 47.179", "Ti 0.016 7.727 48.353", "Si -4.174 4.159 47.180", "Si -1.569 9.370 47.183", "Si -4.446 8.422 48.363", "Si -3.218 10.876 48.364", "Ti 0.979 4.828 49.558", "Ti -1.909 3.870 50.735", "Si -2.248 7.976 49.564", "Si -3.495 5.539 49.563", "Si -6.375 4.560 50.769", "Si -5.142 7.024 50.773", "Ti -0.948 0.971 51.897", "Ti 0.014 7.708 53.086", "Si -4.179 4.135 51.897", "Si -1.568 9.356 51.898", "Si -4.454 8.393 53.086", "Si -3.215 10.872 53.085"]}, "notes_on_the_results": {"warnings": ["At the interface r²SCAN puts Co 1.22 eV lower in place of Si, so the main values aren't those of its lowest site.", "Inside C54-TiSi₂, r²SCAN puts Co 0.58 eV lower as an interstitial, so the main value from there isn't counted from its lowest site.", "With spin, a site in the interior of C54-TiSi₂ kept a moment, but the metal turned magnetic too. It is given without spin, and so lies somewhat too high.", "1 of the proposed sites gave no result in DFT, so a lower one may have been lost."]}, "run_times": ["r²SCAN relaxation in our DFT code, 27 runs (205 to 206 atoms): 265 to 610 s each on 16 vCPUs (AMD EPYC).", "search of the dopant's sites with the learned potential PET-MAD (205 atoms): 794 s on 16 vCPUs (AMD EPYC).", "r²SCAN relaxation in our DFT code, 27 runs (205 to 410 atoms): 339 to 1,248 s each on 32 vCPUs (AMD EPYC).", "r²SCAN single point in our DFT code, 24 runs (2 to 206 atoms): 3 to 679 s each on 16 vCPUs (AMD EPYC).", "r²SCAN relaxation in our DFT code, with no result as it passed its time limit: 14,404 s on 32 vCPUs (AMD EPYC).", "HSE06 single point in our DFT code, 10 runs (205 atoms): 216 to 589 s each on 32 vCPUs (AMD EPYC).", "HSE06 single point in our DFT code (2 atoms): 7 s on 16 vCPUs (AMD EPYC).", "HSE06 single point in our DFT code (6 atoms): 100 s on 16 vCPUs (AMD EPYC).", "r²SCAN single point in our DFT code, 3 runs (410 atoms): 261 to 572 s each on 32 vCPUs (AMD EPYC).", "r²SCAN band edges of a bulk crystal in our DFT code, 2 runs (2 atoms): 5 s each on 16 vCPUs (AMD EPYC).", "HSE06 band edges of a bulk crystal in our DFT code (2 atoms): 7 s on 16 vCPUs (AMD EPYC)."]}